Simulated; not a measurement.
{"formula": "TaBr5", "space_group": "C2/m", "property": "electric field gradients and quadrupole couplings", "method": {"name": "r²SCAN+rVV10", "program": "dft", "known_error": "In our tests on 74 crystals, 83 quadrupole couplings of various elements lay typically 10% from the measured ones, and within 25% four times in five, though small ones can be far off."}, "notes": ["The gradients are for atoms at rest. Vzz is the tensor's principal value of largest size. A coupling is the size of eQVzz/h, for the isotope's tabulated quadrupole moment Q (Stone, IAEA, INDC(NDS)-0833, 2021). A site's number counts its element's sites in the structure's order.", "Spin–orbit coupling is left out, which can move the gradients at and beside Ta. In our tests it moved some heavy elements' by next to nothing, and Bi's in Bi₂Se₃ by over half.", "The remaining notes are on the crystal's structure and ground state.", "In a crystal of molecules, the gap in r²SCAN+rVV10 was typically 35 to 45% narrower than by G₀W₀ in our tests."], "structure": {"cell": {"a": 19.376, "b": 18.675, "c": 6.13, "beta": 90.54}, "sites": [["Ta", "4g", 0, 0.1107, 0], ["Ta", "8j", 0.1668, 0.3893, 0.4869], ["Br", "4i", 0.0525, 0, 0.2326], ["Br", "4i", 0.2808, 0, 0.7426], ["Br", "4i", 0.3857, 0, 0.2843], ["Br", "8j", 0.056, 0.1934, 0.248], ["Br", "8j", 0.0635, 0.4013, 0.2499], ["Br", "8j", 0.1033, 0.0984, 0.7692], ["Br", "8j", 0.1109, 0.307, 0.7332], ["Br", "8j", 0.2228, 0.3068, 0.2417], ["Br", "8j", 0.2297, 0.0984, 0.2765]], "relaxed_in": "r²SCAN+rVV10", "starting_structure": "a measured one from the Crystallography Open Database"}, "values": {"sites": {"Ta1": {"Vzz_1e21_V_per_m2": -18.6, "asymmetry": 0.5, "isotope": "181Ta", "quadrupole_coupling_size_MHz": 1425, "highest_NQR_line_MHz": 298}, "Ta2": {"Vzz_1e21_V_per_m2": -18.5, "asymmetry": 0.52, "isotope": "181Ta", "quadrupole_coupling_size_MHz": 1418, "highest_NQR_line_MHz": 295}, "Br1": {"Vzz_1e21_V_per_m2": -28.1, "asymmetry": 0.3, "Vzz_axis": "at 90° to its shortest bond (to Ta)", "isotope": "79Br", "quadrupole_coupling_size_MHz": 210, "highest_NQR_line_MHz": 106}, "Br2": {"Vzz_1e21_V_per_m2": -28.2, "asymmetry": 0.3, "Vzz_axis": "at 90° to its shortest bond (to Ta)", "isotope": "79Br", "quadrupole_coupling_size_MHz": 210, "highest_NQR_line_MHz": 107}, "Br3": {"Vzz_1e21_V_per_m2": -28.1, "asymmetry": 0.3, "Vzz_axis": "at 90° to its shortest bond (to Ta)", "isotope": "79Br", "quadrupole_coupling_size_MHz": 210, "highest_NQR_line_MHz": 107}, "Br4": {"Vzz_1e21_V_per_m2": 17.0, "asymmetry": 0.62, "Vzz_axis": "towards a neighbouring Ta", "isotope": "79Br", "quadrupole_coupling_size_MHz": 127, "highest_NQR_line_MHz": 67.4}, "Br5": {"Vzz_1e21_V_per_m2": 17.6, "asymmetry": 0.01, "Vzz_axis": "towards a neighbouring Ta", "isotope": "79Br", "quadrupole_coupling_size_MHz": 131, "highest_NQR_line_MHz": 65.6}, "Br6": {"Vzz_1e21_V_per_m2": 17.5, "asymmetry": 0.02, "Vzz_axis": "towards a neighbouring Ta", "isotope": "79Br", "quadrupole_coupling_size_MHz": 130, "highest_NQR_line_MHz": 65.2}, "Br7": {"Vzz_1e21_V_per_m2": 17.2, "asymmetry": 0.62, "Vzz_axis": "towards a neighbouring Ta", "isotope": "79Br", "quadrupole_coupling_size_MHz": 128, "highest_NQR_line_MHz": 68.1}, "Br8": {"Vzz_1e21_V_per_m2": 17.2, "asymmetry": 0.63, "Vzz_axis": "towards a neighbouring Ta", "isotope": "79Br", "quadrupole_coupling_size_MHz": 129, "highest_NQR_line_MHz": 68.4}, "Br9": {"Vzz_1e21_V_per_m2": 17.6, "asymmetry": 0.02, "Vzz_axis": "towards a neighbouring Ta", "isotope": "79Br", "quadrupole_coupling_size_MHz": 131, "highest_NQR_line_MHz": 65.5}}}, "ground_state": {"method": "r²SCAN+rVV10", "program": "dft", "energy_above_hull_meV_per_atom": 0, "magnetic_order": "none"}, "notes_on_the_results": {"notes": ["By Löwdin's projections, Br1's p orbital along the axis of Vzz holds 1.90 electrons, and the two across it 1.69 each on average; Br2's p orbital along the axis of Vzz holds 1.90 electrons, and the two across it 1.69 each on average; Br3's p orbital along the axis of Vzz holds 1.89 electrons, and the two across it 1.69 each on average. These counts move charge from anions to cations, so they compare only between sites with like neighbours, and to about 0.03 electron. In our tests such counts followed large changes of a gradient, but not always those of about 10%."]}, "run_times": {"this_property": ["r²SCAN+rVV10 single point with electric field gradients (36 atoms, 40 k-points): 36 s on 16 vCPUs (Intel Xeon).", "r²SCAN+rVV10 single point (36 atoms, 40 k-points): 25 s on 16 vCPUs (AMD EPYC).", "Together these used 16 vCPU-minutes."]}}